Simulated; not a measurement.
{"formula": "C7H9AuCl2N", "space_group": "C2/m", "property": "electric field gradients and quadrupole couplings", "method": {"name": "r²SCAN+rVV10", "program": "dft", "known_error": "These runs use's own PAW data, which differ from the ground state's."}, "notes": ["The gradients are for atoms at rest. Vzz is the tensor's principal value of largest size. A coupling is the size of eQVzz/h, for the isotope's tabulated quadrupole moment Q (Stone, IAEA, INDC(NDS)-0833, 2021). A site's number counts its element's sites in the structure's order.", "Spin–orbit coupling is left out, which can move the gradients at and beside Au. In our tests it moved some heavy elements' by next to nothing, and Bi's in Bi₂Se₃ by over half.", "Our tests had no ²H, and no ¹⁴N in a molecule. Where water or a CH₃, NH₃ or NH₄ group turns, a measured coupling is an average, and can be far smaller."], "caution": "Some of these results are doubtful; see the notes after them.", "values": {"sites": {"N": {"Vzz_1e21_V_per_m2": -2.47, "asymmetry": 0.68, "isotope": "14N", "quadrupole_coupling_size_MHz": 1.22, "highest_NQR_line_MHz": 1.12}, "H1": {"Vzz_1e21_V_per_m2": 2.79, "asymmetry": 0.06, "isotope": "2H", "quadrupole_coupling_size_MHz": 0.193, "highest_NQR_line_MHz": 0.148}, "H2": {"Vzz_1e21_V_per_m2": 2.77, "asymmetry": 0.06, "isotope": "2H", "quadrupole_coupling_size_MHz": 0.192, "highest_NQR_line_MHz": 0.147}, "H3": {"Vzz_1e21_V_per_m2": 2.78, "asymmetry": 0.07, "isotope": "2H", "quadrupole_coupling_size_MHz": 0.192, "highest_NQR_line_MHz": 0.147}, "H4": {"Vzz_1e21_V_per_m2": 2.63, "asymmetry": 0.06, "isotope": "2H", "quadrupole_coupling_size_MHz": 0.182, "highest_NQR_line_MHz": 0.139}, "H5": {"Vzz_1e21_V_per_m2": 2.65, "asymmetry": 0.02, "isotope": "2H", "quadrupole_coupling_size_MHz": 0.183, "highest_NQR_line_MHz": 0.138}, "H6": {"Vzz_1e21_V_per_m2": 2.65, "asymmetry": 0.04, "isotope": "2H", "quadrupole_coupling_size_MHz": 0.183, "highest_NQR_line_MHz": 0.139}, "H7": {"Vzz_1e21_V_per_m2": 2.66, "asymmetry": 0.04, "isotope": "2H", "quadrupole_coupling_size_MHz": 0.184, "highest_NQR_line_MHz": 0.14}, "Au1": {"Vzz_1e21_V_per_m2": -54.6, "asymmetry": 0.01, "Vzz_axis": "towards a neighbouring N", "isotope": "197Au", "quadrupole_coupling_size_MHz": 723, "highest_NQR_line_MHz": 361}, "Au2": {"Vzz_1e21_V_per_m2": -2.51, "asymmetry": 0.51, "Vzz_axis": "along b", "isotope": "197Au", "quadrupole_coupling_size_MHz": 33.2, "highest_NQR_line_MHz": 17.3}, "C1": {"Vzz_1e21_V_per_m2": 0.93, "asymmetry": 0.33}, "C2": {"Vzz_1e21_V_per_m2": 3.08, "asymmetry": 0.97}, "C3": {"Vzz_1e21_V_per_m2": 0.94, "asymmetry": 0.33}, "C4": {"Vzz_1e21_V_per_m2": 3.1, "asymmetry": 0.93}, "C5": {"Vzz_1e21_V_per_m2": 2.82, "asymmetry": 0.16}, "C6": {"Vzz_1e21_V_per_m2": 2.88, "asymmetry": 0.17}, "C7": {"Vzz_1e21_V_per_m2": 4.36, "asymmetry": 0.06}, "Cl1": {"Vzz_1e21_V_per_m2": 29.5, "asymmetry": 0.05, "isotope": "35Cl", "quadrupole_coupling_size_MHz": 58.3, "highest_NQR_line_MHz": 29.1}, "Cl2": {"Vzz_1e21_V_per_m2": 29.2, "asymmetry": 0.1, "isotope": "35Cl", "quadrupole_coupling_size_MHz": 57.7, "highest_NQR_line_MHz": 28.9}}}, "structure": {"cell": {"a": 17.562, "b": 6.556, "c": 8.025, "beta": 109.47}, "sites": [["N", "4i", 0.1191, 0, 0.1623], ["H", "4i", 0.0136, 0, 0.3223], ["H", "4i", 0.0945, 0, 0.8279], ["H", "4i", 0.2305, 0, 0.5921], ["H", "4i", 0.3059, 0, 0.1363], ["H", "4i", 0.3425, 0, 0.4667], ["H", "8j", 0.0785, 0.1352, 0.5047], ["H", "8j", 0.1852, 0.1346, 0.8549], ["Au", "2a", 0, 0, 0], ["Au", "2b", 0, 0.5, 0], ["C", "4i", 0.0733, 0, 0.4218], ["C", "4i", 0.138, 0, 0.3405], ["C", "4i", 0.1593, 0, 0.8961], ["C", "4i", 0.1792, 0, 0.0915], ["C", "4i", 0.2179, 0, 0.4507], ["C", "4i", 0.2598, 0, 0.1986], ["C", "4i", 0.2799, 0, 0.3805], ["Cl", "4i", 0.362, 0, 0.8648], ["Cl", "4i", 0.4826, 0, 0.2731]], "relaxed_in": "r²SCAN+rVV10", "starting_structure": "a measured one from the Crystallography Open Database"}, "ground_state": {"method": "r²SCAN+rVV10", "program": "dft", "energy_above_hull_meV_per_atom": 175, "magnetic_order": "none"}, "notes_on_the_results": {"notes": ["By Löwdin's projections in the DFT code, Au1's d orbitals hold 9.58 electrons, and dxy + dx²−y² − (dxz + dyz)/2 − dz² is +0.35, with z along the axis of Vzz; Au2's d orbitals hold 9.23 electrons, and dxy + dx²−y² − (dxz + dyz)/2 − dz² is −0.59, with z along the axis of Vzz. These counts move charge from anions to cations, so they compare only between sites with like neighbours, and to about 0.03 electron. A positive imbalance makes Vzz more positive, but uneven p orbitals, which aren't counted, often outweigh it.", "The gradient at Au1 and Au2 is less sure than the known error says. Those of linear gold(I) were 11 to 38% too small, and those of square-planar gold(III) up to 1.9 mm/s off, most of all where the measured one is near zero.", "Where the asymmetry is near 1, Vzz's sign and axis say little.", "The remaining notes are on the crystal's structure and ground state.", "Its volume ends 8% smaller than in the measured structure from which it began. The calculation leaves out thermal and zero-point expansion.", "In our tests on crystals of molecules, so narrow a gap in r²SCAN+rVV10 was typically 25 to 40% narrower than HSE06's."]}, "run_times": {"this_property": ["r²SCAN+rVV10 single point with electric field gradients (40 atoms, 100 k-points): 62 s on 4 vCPUs (Intel Xeon).", "r²SCAN+rVV10 single point (40 atoms, 100 k-points): 19 s on 16 vCPUs (AMD EPYC).", "Together these used 9.2 vCPU-minutes."]}}